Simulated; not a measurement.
{"formula": "Pr2SiO4Te", "space_group": "Pbcm", "property": "dielectric response", "method": {"name": "r²SCAN perturbation theory, at 0 K", "program": "our DFT code", "known_error": "In our tests against measurements, in r²SCAN, electronic permittivities of main-group and closed-shell compounds were typically 4% too high (65 crystals), and static ones from 20 to 40 were 16% off (20, mostly measured at room temperature); in oxides with 4f in the core, three electronic ones were within 7% and four static ones under 30 were 1 to 22% off."}, "notes": ["The indices and the reflectance, at normal incidence, hold well below the gap and above the vibrations, and the polarisability is by Clausius and Mossotti's relation. A single permittivity is a mean over directions, and the single index and the reflectance follow from the mean electronic permittivity. The principal indices are listed lowest first, and the birefringence is their spread.", "Tensors have x along a and y in the plane of a and b, and a Born tensor is that of the atom at its site's listed position, with a row for each direction of the field. An element's sites are numbered in the structure's order.", "The listed frequencies are harmonic, at Γ and transverse, with each degenerate set given once. Stability away from Γ wasn't calculated.", "The values leave out spin–orbit coupling.", "The remaining notes are on the crystal's structure and ground state.", "Pr is calculated as trivalent, with its 4f electrons held in the core, so their moment and levels are left out. Its PAW file is pslibrary's, regenerated with an added f projector that was set by agreement with VASP.", "Pr's filled 4f level can really lie above the anions' bands, and narrow the gap greatly.", "The gap in r²SCAN is usually too narrow, unless a real 4f level lies inside it.", "The ground state's values with spin–orbit coupling are our DFT code's without it, plus the changes that VASP finds in r²SCAN, since our DFT code can't add it with our PAW files that hold 4f electrons in the core."], "structure": {"cell": {"a": 6.373, "b": 7.293, "c": 11.302}, "sites": [["Pr", "4c", 0.1115, 0.25, 0], ["Pr", "4d", 0.3877, 0.5405, 0.25], ["Si", "4c", 0.6127, 0.25, 0], ["O", "8e", 0.234, 0.5794, 0.0356], ["O", "8e", 0.453, 0.2289, 0.614], ["Te", "4d", 0.0976, 0.9259, 0.25]], "relaxed_in": "r²SCAN", "starting_structure": "a measured one from the Crystallography Open Database"}, "values": {"static_permittivity": 20.4, "electronic_permittivity": 5.6, "ionic_permittivity": 14.8, "refractive_index": 2.37, "principal_refractive_indices": [2.351, 2.365, 2.385], "birefringence": 0.035, "reflectance_below_the_gap": 0.165, "electronic_polarisability_Å3_per_formula_unit": 19.0, "static_permittivity_tensor": [[14.3, 0, 0], [0, 21.1, 0], [0, 0, 25.6]], "electronic_permittivity_tensor": [[5.59, 0, 0], [0, 5.69, 0], [0, 0, 5.53]], "born_charges_e": [{"site": "Pr1", "mean": 4.35, "tensor": [[4.02, 0, 0], [0, 4.38, -0.2], [0, -0.07, 4.64]]}, {"site": "Pr2", "mean": 4.12, "tensor": [[4.61, -0.33, 0], [-0.32, 3.98, 0], [0, 0, 3.76]]}, {"site": "Si", "mean": 3.39, "tensor": [[3.8, 0, 0], [0, 2.64, 0.08], [0, -0.14, 3.74]]}, {"site": "O1", "mean": -2.38, "tensor": [[-2.21, -0.35, -0.06], [-0.38, -2.45, 0.15], [-0.07, 0.16, -2.47]]}, {"site": "O2", "mean": -2.44, "tensor": [[-2.79, -0.26, 0.04], [-0.08, -1.95, 0.19], [0.02, 0.03, -2.57]]}, {"site": "Te", "mean": -2.23, "tensor": [[-2.43, 0.09, 0], [-0.03, -2.2, 0], [0, 0, -2.06]]}], "infrared_active_frequencies_cm-1": [46, 56, 96, 106, 108, 110, 117, 121, 123, 139, 142, 176, 190, 202, 242, 252, 262, 265, 268, 287, 345, 350, 373, 420, 439, 506, 517, 519, 538, 805, 818, 833, 900, 907, 937], "permittivity_that_each_adds": [3.12, 3.04, 0.04, 0.19, 0.03, 1.56, 0.0, 0.29, 0.11, 0.02, 1.0, 0.0, 0.08, 1.45, 1.14, 0.89, 0.47, 0.0, 0.11, 0.02, 0.03, 0.0, 0.0, 0.15, 0.16, 0.01, 0.14, 0.17, 0.02, 0.11, 0.01, 0.12, 0.07, 0.17, 0.03], "other_optical_frequencies_cm-1": [58, 60, 68, 84, 87, 99, 101, 102, 103, 104, 105, 111, 116, 125, 131, 132, 140, 142, 144, 163, 170, 206, 215, 221, 232, 232, 239, 248, 262, 264, 275, 293, 293, 304, 320, 352, 355, 356, 439, 450, 455, 457, 483, 512, 542, 543, 543, 565, 809, 816, 819, 819, 834, 894, 903, 903, 904, 907], "highest_polar_longitudinal_frequency_cm-1": 953}, "ground_state": {"method": "r²SCAN", "program": "our DFT code", "energy_above_hull_meV_per_atom": 0, "magnetic_order_without_4f_moments": "none"}, "notes_on_the_results": {"notes": ["Of the 14.8 that the ions add to the mean permittivity, 3.12 comes from the vibration at 46 cm⁻¹ (kinetic energy 85% Pr), 3.04 from that at 56 cm⁻¹ (55% Te and 44% Pr) and 1.56 from that at 110 cm⁻¹ (61% Te and 36% Pr). The polar vibrations' mean frequency, weighted by what each adds and taken over inverse squares, is 73 cm⁻¹.", "The lowest optical vibration's kinetic energy is 85% Pr, and the highest one's 53% O and 47% Si.", "The structure's symmetry forbids piezoelectricity."]}, "run_times": {"this_property": ["Our DFT code, r²SCAN DFPT Γ-point phonons, permittivity and Born charges with their ground state (32 atoms, 36 k-points, 192-point k-mesh for the field's response in a reduced basis): 26 min on 16 vCPUs (Intel Xeon)."]}}